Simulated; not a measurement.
{"formula": "K3BrF2", "space_group": "Immm", "property": "electric field gradients and quadrupole couplings", "method": {"name": "r²SCAN+rVV10", "program": "dft", "known_error": "In our tests on 74 crystals, 83 quadrupole couplings of various elements lay typically 10% from the measured ones, and within 25% four times in five, though small ones can be far off."}, "notes": ["The gradients are for atoms at rest. Vzz is the tensor's principal value of largest size. A coupling is the size of eQVzz/h, for the isotope's tabulated quadrupole moment Q (Stone, IAEA, INDC(NDS)-0833, 2021). A site's number counts its element's sites in the structure's order.", "The remaining notes are on the crystal's structure and ground state.", "The gap of a halide in r²SCAN+rVV10 is typically 25 to 35% too narrow, by our tests."], "values": {"sites": {"K1": {"Vzz_1e21_V_per_m2": -4.38, "asymmetry": 0.15, "isotope": "39K", "quadrupole_coupling_size_MHz": 6.39, "highest_NQR_line_MHz": 3.21}, "K2": {"Vzz_1e21_V_per_m2": 2.04, "asymmetry": 0.3, "isotope": "39K", "quadrupole_coupling_size_MHz": 2.97, "highest_NQR_line_MHz": 1.51}, "Br": {"Vzz_1e21_V_per_m2": 1.45, "asymmetry": 0.33, "Vzz_axis": "along b", "isotope": "79Br", "quadrupole_coupling_size_MHz": 10.8, "highest_NQR_line_MHz": 5.49}, "F": {"Vzz_1e21_V_per_m2": 0.183, "asymmetry": 0.57}}}, "structure": {"cell": {"a": 4.262, "b": 5.201, "c": 13.304}, "sites": [["K", "2a", 0, 0, 0], ["K", "4j", 0.5, 0, 0.2976], ["Br", "2c", 0.5, 0.5, 0], ["F", "4i", 0, 0, 0.1902]], "relaxed_in": "r²SCAN+rVV10", "starting_structure": "a calculated one from the Alexandria database"}, "ground_state": {"method": "r²SCAN+rVV10", "program": "dft", "energy_above_hull_meV_per_atom": 27, "magnetic_order": "none"}, "notes_on_the_results": {"notes": ["By Löwdin's projections, Br's p orbital along the axis of Vzz holds 1.92 electrons, and the two across it 1.92 each on average. These counts move charge from anions to cations, so they compare only between sites with like neighbours, and to about 0.03 electron. In our tests an imbalance of under 0.2 electron followed the gradient poorly."]}, "run_times": {"this_property": ["r²SCAN+rVV10 single point with electric field gradients (6 atoms, 240 k-points): 12 s on 4 vCPUs (Intel Xeon).", "r²SCAN+rVV10 single point (6 atoms, 240 k-points): 15 s on 4 vCPUs (Intel Xeon).", "Together these used 1.8 vCPU-minutes."]}}